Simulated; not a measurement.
{"formula": "AuBi", "space_group": "P6_3/mmc", "property": "orbital make-up of the electronic states", "method": {"name": "r²SCAN+rVV10, with Löwdin's projections of the states", "program": "our DFT code", "known_error": "In our tests on 61 crystals, our DFT code and VASP agreed within 0.05 eV on a centre and 1 point on a share nine times in ten, but another choice of orbitals often changes a share by 10 to 60% of itself, and typically moves a centre by 0.1 eV, or by 0.3 for an early metal's d and 0.7 for a metal's p."}, "notes": ["Our DFT code projects the states on free atoms' orbitals, made orthogonal by Löwdin's method, and our own script averages over energy, so counts and shares are approximate.", "A shell's centre is the mean energy of the middle 80% of its filled states, over all its element's atoms, and its marks are the means around their 10% and 90% points. Its count includes its share of the bonds, so a formally empty shell has one too.", "Energies are from the Fermi level, and states are counted down to −12 eV, or −17 for Bi 6s and Bi 6p. A shell may have gaps between its marks, so its centre is a mean and needn't be a level. Weight in a distant band can pull a mark far out, and the centre too.", "Densities of states are of both spins, and are converged to about 5%, except beside narrow peaks and in dips. Those at the Fermi level are averaged over about 0.1 eV, so beside a steep edge they take in its tail.", "The rest of the states lies in shells that aren't named, such as most elements' outer s, or in no orbital, as between the atoms. Most metals' empty p shells aren't projected on, so their neighbours' counts and shares take in part of that weight.", "These states are calculated without spin–orbit coupling, which would split Au 5d and Bi 6p."], "values": {"filled_shells": {"Au 5d": {"electrons_per_atom": 9.6, "centre_eV": -4.97, "lower_mark_eV": -6.3, "upper_mark_eV": -3.5}, "Bi 6s": {"electrons_per_atom": 1.9, "centre_eV": -11.12, "lower_mark_eV": -12.4, "upper_mark_eV": -4.5}, "Bi 6p": {"electrons_per_atom": 3.3, "centre_eV": -3.36, "lower_mark_eV": -6.4, "upper_mark_eV": -0.6}}, "states_at_the_fermi_level_per_eV_per_atom": 0.41, "mean_states_per_eV_per_atom_in_ranges_from_the_fermi_level": {"−1.5 to 0 eV": 0.41, "−0.3 to 0 eV": 0.36, "0 to 0.3 eV": 0.46, "0 to 1.5 eV": 0.42}, "shares_at_the_fermi_level_percent": {"Bi 6p": 71, "Au 5d": 12, "Bi 6s": 3, "the rest": 14}, "states_at_the_fermi_level_per_eV_per_atom_of_its_element": {"Au 5d": 0.098, "Bi 6s": 0.028, "Bi 6p": 0.58}}, "structure": {"cell": {"a": 4.577, "c": 5.557}, "sites": [["Au", "2a", 0, 0, 0], ["Bi", "2c", "1/3", "2/3", 0.25]], "relaxed_in": "r²SCAN+rVV10", "starting_structure": "a calculated one from the Alexandria database"}, "ground_state": {"method": "r²SCAN+rVV10", "program": "our DFT code", "energy_above_hull_meV_per_atom": 0, "magnetic_order": "none"}, "notes_on_the_results": {"notes": ["Within 1.5 eV of the Fermi level the density of states, per eV and atom and averaged over about 0.1 eV, is highest (0.48) at +0.35 eV. Within 1.5 eV of the Fermi level it is lowest (0.32) at −0.40 eV."]}, "run_times": {"this_property": ["Our DFT code, r²SCAN+rVV10 single point with density of states (4 atoms, 567 k-points, 3,468-point k-mesh for the density of states): 21 s on 4 vCPUs (AMD EPYC)."]}}